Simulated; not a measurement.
{"formula": "SrLaPd2Ge4", "space_group": "Amm2", "property": "electric field gradients and quadrupole couplings", "method": {"name": "r²SCAN", "program": "our DFT code", "known_error": "In our tests on 74 crystals, 83 quadrupole couplings of various elements lay typically 10% from the measured ones, and within 25% four times in five, though small ones can be far off."}, "notes": ["The gradients are for atoms at rest. Vzz is the tensor's principal value of largest size. A coupling is the size of eQVzz/h, for the isotope's tabulated quadrupole moment Q (Stone, IAEA, INDC(NDS)-0833, 2021). A site's number counts its element's sites in the structure's order."], "caution": "Some of these results are doubtful; see the notes after them.", "values": {"sites": {"Sr": {"Vzz_1e21_V_per_m2": 2.08, "asymmetry": 0.43, "isotope": "87Sr", "quadrupole_coupling_size_MHz": 15.3, "highest_NQR_line_MHz": 2.52}, "La": {"Vzz_1e21_V_per_m2": 4.53, "asymmetry": 0.76, "Vzz_axis": "along c", "isotope": "139La", "quadrupole_coupling_size_MHz": 22.6, "highest_NQR_line_MHz": 4.54}, "Pd1": {"Vzz_1e21_V_per_m2": 3.11, "asymmetry": 0.36, "isotope": "105Pd", "quadrupole_coupling_size_MHz": 49.7, "highest_NQR_line_MHz": 14.5}, "Pd2": {"Vzz_1e21_V_per_m2": -3.08, "asymmetry": 0.85, "isotope": "105Pd", "quadrupole_coupling_size_MHz": 49.2, "highest_NQR_line_MHz": 13.4}, "Ge1": {"Vzz_1e21_V_per_m2": -10.2, "asymmetry": 0.49, "isotope": "73Ge", "quadrupole_coupling_size_MHz": 48.5, "highest_NQR_line_MHz": 7.92}, "Ge2": {"Vzz_1e21_V_per_m2": 7.14, "asymmetry": 0.15, "isotope": "73Ge", "quadrupole_coupling_size_MHz": 33.8, "highest_NQR_line_MHz": 5.63}, "Ge3": {"Vzz_1e21_V_per_m2": 7.98, "asymmetry": 0.19, "isotope": "73Ge", "quadrupole_coupling_size_MHz": 37.8, "highest_NQR_line_MHz": 6.29}, "Ge4": {"Vzz_1e21_V_per_m2": -9.99, "asymmetry": 0.31, "isotope": "73Ge", "quadrupole_coupling_size_MHz": 47.3, "highest_NQR_line_MHz": 7.83}}}, "structure": {"cell": {"a": 4.312, "b": 4.456, "c": 17.852}, "sites": [["Sr", "2a", 0, 0, 0], ["La", "2b", 0.5, 0, 0.2154], ["Pd", "2a", 0, 0, 0.783], ["Pd", "2b", 0.5, 0, 0.427], ["Ge", "2a", 0, 0, 0.3551], ["Ge", "2a", 0, 0, 0.6454], ["Ge", "2b", 0.5, 0, 0.5681], ["Ge", "2b", 0.5, 0, 0.8562]], "relaxed_in": "r²SCAN", "starting_structure": "a calculated one from the Open Quantum Materials Database"}, "ground_state": {"method": "r²SCAN", "program": "our DFT code", "energy_above_hull_meV_per_atom": 22, "magnetic_order": "none"}, "notes_on_the_results": {"notes": ["The gradient at Pd1 and Pd2 is what is left of large parts that cancel. In our repeats of gradients over 0.3 × 10²¹ V/m² that passed our other checks, our DFT code's and VASP's sizes differed by over a quarter at 3 of 36 sites of Pd and 12 of 55 of Pt.", "At Sr, Pd1, Pd2, Ge1, Ge2, Ge3 and Ge4, a coarser mesh of k-points may change the gradient by up to a quarter, or by 0.04 × 10²¹ V/m² where it is small.", "Where the asymmetry is near 1, Vzz's sign and axis say little."]}, "run_times": {"this_property": ["Our DFT code, r²SCAN single point with electric field gradients, 2 runs (8 atoms): 25 s (1,188 k-points) and 38 s (2,376 k-points) on 16 vCPUs (AMD EPYC)."]}}